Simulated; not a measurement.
{"formula": "Rb2MnP2S6", "space_group": "P2_1/c", "property": "band gap", "method": {"name": "HSE06, without phonons or spin–orbit coupling", "program": "dft", "known_error": "In our tests on eight chalcogenides of divalent manganese, HSE06 missed the measured gap by 0.3 eV on average, and was about 1 eV too narrow in the one oxide."}, "notes": ["Whether the gap is direct is judged in the zone of the magnetic cell, which is twice as large as the crystal's primitive cell and folds its bands.", "Excitations within a partly filled d shell can absorb light far below this gap.", "The remaining notes are on the crystal's structure and ground state.", "r²SCAN+rVV10 can choose the wrong magnetic order, or give one to a crystal that really has none."], "structure": {"cell": {"a": 6.124, "b": 12.239, "c": 8.991, "beta": 124.55}, "sites": [["Rb", "4e", 0.2949, 0.1745, 0.5244], ["Mn", "2a", 0, 0, 0], ["P", "4e", 0.3423, 0.5408, 0.3728], ["S", "4e", 0.0443, 0.0698, 0.7451], ["S", "4e", 0.2235, 0.6689, 0.4534], ["S", "4e", 0.4727, 0.0774, 0.2481]], "relaxed_in": "r²SCAN+rVV10", "starting_structure": "a measured one from the Crystallography Open Database"}, "values": {"band_gap_eV": 3.44, "gap_type": "direct", "least_direct_gap_eV": 3.44}, "ground_state": {"method": "r²SCAN+rVV10", "program": "dft", "energy_above_hull_meV_per_atom": 0, "band_gap_eV": 2.24, "magnetic_order": "antiferromagnetic"}, "run_times": {"this_property": ["HSE06 single point with band energies (44 atoms, 6 k-points, bands at 6 k-points, spin-polarised): 2.3 min on 32 vCPUs (AMD EPYC)."]}}